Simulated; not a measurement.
{"formula": "Y4Rh3Si", "space_group": "Pmm2", "property": "orbital make-up of the electronic states", "method": {"name": "r²SCAN, with Löwdin's projections of the states", "program": "our DFT code", "known_error": "In our tests on 61 crystals, our DFT code and VASP agreed within 0.05 eV on a centre and 1 point on a share nine times in ten, but another choice of orbitals often changes a share by 10 to 60% of itself, and typically moves a centre by 0.1 eV, or by 0.3 for an early metal's d and 0.7 for a metal's p."}, "notes": ["Our DFT code projects the states on free atoms' orbitals, made orthogonal by Löwdin's method, and our own script averages over energy, so counts and shares are approximate.", "A shell's centre is the mean energy of the middle 80% of its filled states, over all its element's atoms, and its marks are the means around their 10% and 90% points. Its count includes its share of the bonds, so a formally empty shell has one too.", "Energies are from the Fermi level, and states are counted down to −12 eV, or −17 for Y 4d and Si 3p. A shell may have gaps between its marks, so its centre is a mean and needn't be a level. Weight in a distant band can pull a mark far out, and the centre too.", "Densities of states are of both spins, and are converged to about 5%, except beside narrow peaks and in dips. Those at the Fermi level are averaged over about 0.1 eV, so beside a steep edge they take in its tail.", "The rest of the states lies in shells that aren't named, such as most elements' outer s, or in no orbital, as between the atoms. Most metals' empty p shells aren't projected on, so their neighbours' counts and shares take in part of that weight.", "The d shell of Y is wide enough to take in part of the neighbours' states, so its weight in the filled states and at the Fermi level can be too high."], "structure": {"cell": {"a": 3.927, "b": 4.116, "c": 10.657}, "sites": [["Y", "1a", 0, 0, 0], ["Y", "1b", 0, 0.5, 0.2899], ["Y", "1c", 0.5, 0, 0.504], ["Y", "1d", 0.5, 0.5, 0.7816], ["Rh", "1a", 0, 0, 0.7304], ["Rh", "1b", 0, 0.5, 0.5597], ["Rh", "1c", 0.5, 0, 0.2109], ["Si", "1d", 0.5, 0.5, 0.0764]], "relaxed_in": "r²SCAN", "starting_structure": "a calculated one from the Alexandria database"}, "values": {"filled_shells": {"Y 4d": {"electrons_per_atom": 1.9, "centre_eV": -2.07, "lower_mark_eV": -4.1, "upper_mark_eV": -0.4}, "Rh 4d": {"electrons_per_atom": 8.5, "centre_eV": -2.3, "lower_mark_eV": -3.4, "upper_mark_eV": -1.0}, "Si 3p": {"electrons_per_atom": 3.0, "centre_eV": -2.51, "lower_mark_eV": -4.1, "upper_mark_eV": -0.3}}, "states_at_the_fermi_level_per_eV_per_atom": 0.52, "mean_states_per_eV_per_atom_in_ranges_from_the_fermi_level": {"−1.5 to 0 eV": 0.98, "−0.3 to 0 eV": 0.56, "0 to 0.3 eV": 0.5, "0 to 1.5 eV": 0.69}, "shares_at_the_fermi_level_percent": {"Y 4d": 45, "Rh 4d": 22, "Si 3p": 18, "the rest": 15}, "states_at_the_fermi_level_per_eV_per_atom_of_its_element": {"Y 4d": 0.47, "Rh 4d": 0.3, "Si 3p": 0.75}}, "ground_state": {"method": "r²SCAN", "program": "our DFT code", "energy_above_hull_meV_per_atom": 60, "magnetic_order": "none"}, "notes_on_the_results": {"notes": ["Within 1.5 eV of the Fermi level the density of states, per eV and atom and averaged over about 0.1 eV, is highest (1.64) at −1.30 eV. Within 1.5 eV of the Fermi level it is lowest (0.49) at +0.15 eV."]}, "run_times": {"this_property": ["Our DFT code, r²SCAN single point with density of states (8 atoms, 324 k-points, 1,904-point k-mesh for the density of states): 34 s on 16 vCPUs (AMD EPYC)."]}}